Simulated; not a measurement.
{"material": "amorphous Ge₃₄Sb₃₄Se₃₂", "family": "selector and phase-change alloys", "design": {"base": "Se", "second": "Ge", "second_percent": 34, "third": "Sb", "third_percent": 34, "fourth": null, "fourth_percent": 0}, "nominal_atomic_percent": {"Ge": 34.0, "Sb": 34.0, "Se": 32.0}, "method": "One cell of this glass, which learned potentials quenched from the melt and DFT then relaxed. One cell's values scatter about the glass's. The melts were cooled under a load, which was chosen to bring six trial glasses near their measured densities. So fast a quench leaves more disorder than a real glass has, and the composition may really crystallise or unmix. The cells were relaxed in r²SCAN+rVV10 at one k-point, without spin, first by VASP and then more tightly by our DFT code, which moved this cell's atoms by up to 0.92 Å. The density, the neighbours, the spectrum and HSE06's levels are our DFT code's, of the cells as it left them. The moduli, the formation energy and any dielectric constant are VASP's, of the cells as VASP had left them. A cell counts as relaxed if no force is over 0.15 eV/Å. A learned potential proposes how the ions follow a strain or a field, and directions in which it slides are pinned. That can leave one cell's modulus a fifth too high. The moduli are Voigt's averages, an upper bound. Neighbours are counted within 0.4 Å of the sum of their covalent radii but not across four-membered rings, and their means are over the atoms. The mean bond length averages each kind of bond's median. The formation energy is from the elements' crystals and molecules, whose runs had their own cutoff and k-meshes, with no correction. The electrons' responses are plain r²SCAN's. The spectrum is our DFT code's, of independent electrons on a 2×2×2 mesh, with the empty bands raised by HSE06's shift. Tauc's line is fitted where α is 100,000 to 400,000 per cm. The index is at 1550 nm, from that spectrum alone. The index leaves out the defects' absorption, below the Tauc gap or under 0.25 eV in r²SCAN. A nearly gapless cell's index can be a fifth from the others'. In plain r²SCAN this cell's gap is 0.68 eV at Γ, but 0.22 eV on the spectrum's mesh, so a gap at Γ overstates its band gap.", "check_against_measurements": {"summary": "Against measurements on chalcogenide films and glasses, this method's mean error, and its root-mean-square error in a change, were: density 3% low and 4% (32 cases, and 1 with no value); Young's modulus 14% low and 20% (32 cases); index 7% high and 11% (18 cases); dielectric constant κ 4% high and 24% (8 cases, and 2 with no value); Tauc gap 22% low and 29% (27 cases). Over amorphous materials of all sorts, they were 1% high and 2% for 50 bond lengths, and 1% high and 13% for 53 coordination numbers. Between like materials the Tauc gap did no better than predicting no change. There were too few cases to judge dielectric constant κ. No formation energy or thermal conductivity was compared. The check didn't have our DFT code's relaxation, spectra and levels, so the errors with those are untested.", "properties": {"density": {"bar": "met", "least_change_taken_as_resolved": "10%"}, "Young's modulus": {"bar": "missed, with an error in a change of 20%, against a bar of 13% and 44% for predicting no change", "least_change_taken_as_resolved": "22%"}, "refractive index": {"bar": "missed, with an error in a change of 11%, against a bar of 3.5% and 22% for predicting no change", "least_change_taken_as_resolved": "13%"}, "mean bond length": {"bar": "missed, with an error in a change of 2.7% among films, against a bar of 2% and 22% for predicting no change", "least_change_taken_as_resolved": "4%"}, "mean coordination number": {"bar": "missed, with an error in a change of 13% (15% among films), against a bar of 10% and 69% for predicting no change", "least_change_taken_as_resolved": "17%"}}, "failed": {"Tauc gap, between like materials": "an error in a change of 29%, against a bar of 9% and 24% for predicting no change"}}, "atoms_in_the_cell": {"Ge": 34, "Sb": 34, "Se": 32}, "density_g_per_cm3": 5.403, "youngs_modulus_gpa": null, "mean_coordination": 3.04, "mean_bond_length_angstrom": 2.621, "formation_energy_ev_per_atom": -0.01, "refractive_index": 4.662, "tauc_gap_ev": 0.507, "bulk_modulus_gpa": null, "shear_modulus_gpa": null, "hse06_gap_between_levels_at_gamma_ev": 0.925, "failures": ["It gave no response to a field. As VASP had left it, its gap in r²SCAN is under 0.25 eV, which is too narrow for a finite field."], "structure_from_the_learned_potential": {"cubic_cell_side_angstrom": 14.088, "positions_angstrom": {"Ge": [[2.851, 8.485, 13.743], [6.652, 5.459, 1.767], [5.694, 1.548, 0.84], [6.445, 1.43, 9.568], [10.041, 12.979, 9.397], [8.495, 2.435, 10.466], [8.423, 3.238, 12.82], [12.378, 5.014, 1.411], [0.412, 10.298, 12.006], [8.536, 12.876, 7.488], [12.289, 12.168, 12.791], [5.767, 11.004, 5.683], [10.93, 5.765, 9.801], [8.989, 5.823, 1.322], [9.881, 11.863, 1.724], [0.212, 13.541, 10.291], [13.015, 0.477, 1.357], [9.428, 2.313, 6.021], [10.078, 12.694, 5.66], [6.551, 6.133, 9.125], [13.279, 1.122, 7.015], [0.773, 1.45, 8.893], [9.492, 10.938, 4.085], [5.346, 3.042, 4.994], [0.828, 3.03, 12.112], [6.749, 7.898, 13.043], [6.11, 11.588, 0.044], [4.199, 2.694, 9.781], [5.371, 5.588, 13.777], [9.697, 7.983, 10.126], [12.902, 3.252, 4.211], [3.611, 5.943, 2.982], [6.422, 13.247, 10.592], [9.84, 0.599, 4.263]], "Sb": [[7.213, 10.601, 7.921], [14.025, 6.66, 4.686], [4.018, 8.698, 8.245], [10.264, 4.004, 2.661], [13.012, 7.539, 2.086], [1.834, 12.638, 6.639], [4.018, 8.987, 5.391], [13.264, 9.372, 5.397], [0.439, 6.802, 10.491], [8.253, 4.765, 5.992], [8.902, 9.861, 0.12], [9.951, 13.62, 12.693], [12.693, 8.816, 8.243], [1.621, 10.478, 8.464], [10.824, 1.178, 10.468], [7.198, 1.026, 7.017], [12.951, 7.64, 12.795], [10.84, 9.441, 12.044], [12.665, 12.689, 6.35], [1.75, 10.61, 4.634], [10.043, 8.052, 2.086], [8.444, 0.095, 2.029], [10.056, 1.95, 0.525], [2.336, 1.699, 3.147], [8.518, 11.659, 11.141], [4.175, 5.426, 10.27], [12.086, 4.853, 12.864], [8.926, 8.357, 4.705], [4.636, 13.29, 6.569], [2.585, 13.072, 0.249], [10.724, 6.121, 5.299], [12.442, 11.849, 9.128], [9.34, 5.719, 12.808], [8.703, 4.588, 8.879]], "Se": [[3.224, 4.387, 4.706], [13.767, 0.132, 12.537], [5.99, 3.285, 12.997], [12.194, 0.773, 3.744], [6.566, 3.235, 2.739], [2.944, 1.929, 7.886], [5.266, 13.442, 12.666], [12.054, 6.208, 7.642], [2.966, 1.766, 11.558], [13.976, 3.382, 9.85], [3.306, 5.064, 0.811], [0.635, 2.347, 5.585], [10.05, 9.337, 8.119], [5.112, 11.829, 9.077], [2.264, 8.587, 11.205], [3.227, 1.739, 0.657], [12.268, 12.03, 1.266], [5.704, 7.076, 3.211], [1.357, 10.446, 0.183], [6.538, 7.084, 6.992], [1.813, 7.533, 2.994], [11.363, 2.564, 7.43], [0.071, 3.563, 2.074], [4.577, 0.728, 4.169], [2.832, 6.305, 8.225], [2.003, 11.958, 10.688], [4.429, 12.084, 1.765], [5.002, 9.667, 12.822], [7.112, 11.402, 3.716], [7.224, 8.099, 10.487], [1.583, 5.411, 12.334], [1.061, 13.483, 2.453]]}}, "structure_relaxed_by_dft": {"cubic_cell_side_angstrom": 14.108, "positions_angstrom": {"Ge": [[2.942, 8.467, 13.66], [6.679, 5.419, 1.635], [5.812, 1.603, 0.912], [6.591, 1.444, 9.664], [9.793, 12.849, 9.362], [8.678, 2.425, 10.471], [8.481, 3.136, 12.821], [12.323, 5.01, 1.406], [0.472, 10.183, 11.955], [8.355, 12.85, 7.389], [12.455, 11.931, 13.159], [5.57, 11.17, 5.658], [10.819, 5.734, 9.772], [9.019, 5.799, 1.279], [9.899, 11.697, 1.83], [14.09, 13.617, 10.353], [12.991, 0.667, 1.497], [9.357, 2.25, 5.999], [10.007, 12.713, 5.626], [6.656, 5.894, 9.379], [13.271, 1.211, 7.209], [1.03, 1.392, 8.988], [9.459, 10.765, 4.256], [5.116, 3.287, 5.619], [0.878, 2.958, 12.083], [6.72, 7.947, 13.107], [6.099, 11.698, 0.153], [4.433, 2.791, 9.63], [5.367, 5.503, 13.692], [9.602, 7.93, 9.971], [12.885, 3.33, 4.264], [3.653, 6.042, 2.94], [6.32, 13.317, 10.719], [9.757, 0.579, 4.204]], "Sb": [[6.875, 10.695, 7.988], [14.067, 6.835, 4.486], [4.404, 8.296, 7.944], [10.153, 3.853, 2.556], [12.881, 7.622, 1.945], [1.685, 12.76, 6.538], [4.008, 9.044, 5.177], [13.386, 9.482, 5.532], [0.532, 6.688, 10.432], [8.726, 4.673, 5.018], [9.063, 9.626, 0.085], [10.213, 13.512, 12.584], [13.53, 9.315, 8.466], [1.989, 10.631, 8.421], [10.909, 0.999, 10.276], [7.121, 1.092, 7.061], [12.945, 7.587, 12.634], [10.833, 9.403, 11.871], [12.57, 12.813, 6.361], [1.722, 10.674, 4.58], [9.969, 8.027, 2.298], [8.317, 13.982, 2.031], [9.972, 1.587, 0.417], [2.391, 1.946, 3.203], [8.374, 11.696, 11.311], [4.188, 5.375, 10.378], [12.05, 4.849, 12.829], [8.928, 8.512, 5.766], [4.494, 13.517, 6.58], [2.586, 13.178, 0.373], [10.948, 6.458, 5.495], [12.294, 11.879, 9.044], [9.292, 5.641, 12.786], [8.766, 4.403, 8.718]], "Se": [[3.129, 4.697, 4.81], [13.741, 14.017, 12.726], [6.041, 3.141, 12.966], [12.14, 0.858, 3.864], [6.457, 3.305, 2.706], [3.506, 2.478, 7.47], [5.179, 13.534, 12.797], [12.121, 6.25, 7.764], [2.961, 1.703, 11.179], [13.953, 3.31, 9.869], [3.358, 4.934, 0.853], [0.602, 2.361, 5.599], [9.925, 9.45, 8.068], [4.917, 11.965, 9.301], [2.33, 8.52, 11.12], [3.29, 1.703, 0.632], [12.295, 12.096, 1.601], [5.77, 7.171, 2.989], [1.35, 10.337, 0.127], [6.394, 6.689, 7.147], [1.877, 7.645, 2.777], [11.348, 2.743, 7.241], [14.053, 3.437, 1.994], [4.625, 0.97, 4.336], [2.927, 6.157, 8.205], [1.83, 12.027, 10.683], [4.417, 12.178, 1.889], [5.046, 9.767, 12.841], [7.106, 11.291, 3.772], [7.18, 8.049, 10.527], [1.422, 5.366, 12.498], [1.086, 13.75, 2.604]]}}, "structure_as_vasp_had_left_it": {"cubic_cell_side_angstrom": 14.095, "positions_angstrom": {"Ge": [[2.947, 8.48, 13.65], [6.541, 5.387, 1.483], [5.687, 1.288, 0.852], [6.462, 1.504, 9.728], [9.952, 12.851, 9.46], [8.641, 2.414, 10.507], [8.499, 3.094, 12.872], [12.255, 4.956, 1.448], [0.401, 10.319, 11.886], [8.45, 12.892, 7.51], [12.465, 12.111, 12.985], [5.687, 11.137, 5.651], [11.007, 5.759, 9.829], [8.922, 5.768, 1.323], [9.901, 11.837, 1.728], [0.256, 13.614, 10.325], [13.008, 0.692, 1.474], [9.308, 2.458, 6.141], [10.062, 12.84, 5.704], [6.682, 5.905, 9.216], [13.288, 1.231, 7.068], [0.8, 1.573, 8.945], [9.522, 11.013, 4.143], [5.389, 3.217, 4.978], [0.823, 3.132, 12.197], [6.707, 7.899, 12.924], [6.035, 11.592, 0.029], [4.219, 2.899, 9.866], [5.2, 5.297, 13.472], [9.743, 7.954, 10.14], [12.858, 3.297, 4.262], [3.582, 5.969, 2.862], [6.491, 13.275, 10.702], [9.737, 0.755, 4.317]], "Sb": [[7.117, 10.6, 7.867], [0.103, 6.772, 4.62], [4.047, 8.674, 8.108], [10.081, 3.918, 2.738], [12.991, 7.533, 2.043], [1.812, 12.619, 6.605], [4.06, 9.022, 5.259], [13.316, 9.463, 5.33], [0.461, 6.82, 10.438], [8.353, 4.995, 5.384], [8.809, 9.752, 0.081], [10.143, 13.592, 12.678], [12.746, 8.913, 8.223], [1.686, 10.44, 8.438], [10.9, 1.063, 10.359], [7.127, 1.104, 7.124], [13.001, 7.489, 12.85], [10.874, 9.384, 12.136], [12.658, 12.749, 6.438], [1.783, 10.648, 4.541], [9.969, 8.053, 2.117], [8.37, 0.01, 2.109], [10.038, 1.786, 0.603], [2.4, 1.763, 3.203], [8.504, 11.583, 11.395], [4.166, 5.671, 10.407], [12.026, 4.786, 12.86], [8.978, 8.428, 4.847], [4.607, 13.414, 6.691], [2.49, 12.993, 0.371], [10.944, 6.29, 5.293], [12.433, 11.868, 9.172], [9.262, 5.635, 12.807], [8.911, 4.436, 8.836]], "Se": [[3.25, 4.551, 4.725], [13.885, 0.097, 12.613], [6.087, 2.902, 12.989], [12.126, 0.839, 3.84], [6.431, 3.217, 2.638], [2.988, 2.053, 7.968], [5.123, 13.445, 12.693], [12.172, 6.246, 7.617], [2.945, 1.888, 11.596], [13.964, 3.512, 9.915], [3.239, 4.858, 0.815], [0.645, 2.414, 5.585], [10.08, 9.352, 8.166], [5.153, 11.799, 9.243], [2.271, 8.609, 11.158], [3.206, 1.568, 0.667], [12.309, 12.109, 1.446], [5.671, 7.118, 2.868], [1.235, 10.305, 0.118], [6.584, 6.598, 6.948], [1.879, 7.679, 2.84], [11.355, 2.703, 7.42], [14.041, 3.446, 2.035], [4.631, 0.776, 4.279], [2.818, 6.362, 8.166], [2.056, 11.976, 10.63], [4.383, 11.988, 1.83], [5.009, 9.736, 12.667], [7.12, 11.355, 3.698], [7.274, 8.072, 10.418], [1.629, 5.503, 12.34], [1.037, 13.581, 2.612]]}}, "notes_on_the_results": {"why_null": "Values of youngs_modulus_gpa, bulk_modulus_gpa and shear_modulus_gpa that aren't known to be sound are left out."}, "run_times": ["melt and quench on a learned NEP in LAMMPS, and an anneal on PET-MAD-S 1.6, 6 runs (100 atoms): 986 to 1,336 s each on 4 vCPUs (AMD EPYC).", "r²SCAN+rVV10 relaxation in our DFT code, 6 runs (100 atoms): 71 to 328 s each on 8 vCPUs (AMD EPYC).", "r²SCAN optical spectrum and HSE06 levels in our DFT code, 6 runs (100 atoms): 129 to 268 s each on 16 vCPUs (AMD EPYC, Intel Xeon)."]}